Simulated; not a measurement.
{"subject": "ZnO with Ta on 2.78% of the Zn sites (1.2×10²¹ cm⁻³)", "series": ["Dopants on 2.78% of the Zn sites of ZnO (1.2×10²¹ cm⁻³)", "Ta on Zn in ZnO"], "host": {"name": "ZnO", "space_group": "P6_3mc", "conventional_vectors_ang": {"a": [3.235, 0.0, 0.0], "b": [-1.618, 2.802, 0.0], "c": [0.0, 0.0, 5.212]}, "about": "Its lattice was relaxed beforehand in our DFT code, with r²SCAN.", "conduction_edge_at": "Γ", "valence_edge_at": "Γ"}, "cell": {"about": "One neutral dopant in a periodic cell with the undoped lattice, so the dopants form an ordered array, all of them substitutional, with no pairs, clusters or compensating defects. It doesn't show whether so much can be dissolved, or how much of it would be active in a real sample. In particular, one neutral dopant can't form a negative DX centre by taking another's electron.", "formula": "Zn35O36Ta", "nearest_dopants_apart_ang": 9.7, "vectors_ang": [[9.706, 0.0, 0.0], [4.853, 8.406, 0.0], [0.0, 0.0, 10.423]]}, "structure": {"method": "r²SCAN in VASP 6.6.1 (our patched build), on a k-mesh of 3×3×3, through Γ, with our own optimiser. PBEsol first relaxed 7 starts with no symmetry in a cell of 72 atoms: the dopant on its site, with its neighbours moved out or in, with a bond broken in either of two ways, and shaken. r²SCAN then relaxed the lowest few there, each with the symmetry that it nearly had, and the best once more with no symmetry and a bond stretched. That search was repeated in a cell of 32 atoms, where free electrons cost more, and its best form, if new, was tried too. A form with less symmetry is taken only if it's lower by about 0.03 eV. In r²SCAN, a dopant whose valence differs from the replaced atom's began with a moment, and unless one is given lost it, or was lower without it. A hybrid's own relaxation, which wasn't run, might trap a carrier that this leaves free.", "known_error": "The search can miss a lower form for a dopant with two or more spare electrons. ", "site": "Zn site, beside 4 O", "point_group": "3m", "keeps_the_site's_symmetry": true, "dopant's_move_ang": 0.08, "bonds_ang": ["O 1.886", "O 1.886", "O 1.886", "O 1.960", "O 2.014"], "the_replaced_atom's_bonds_ang": ["O 1.971", "O 1.971", "O 1.971", "O 1.978"], "atoms_near_the_dopant_ang": ["Ta 0.000 0.000 0.000", "O -1.629 -0.941 -0.133", "O 0.000 1.881 -0.133", "O 1.629 -0.941 -0.133", "O 0.000 0.000 -1.960", "O 0.000 0.000 2.014", "Zn -1.674 -0.967 2.672", "Zn 0.000 1.933 2.672", "Zn 1.674 -0.967 2.672", "Zn 1.705 2.875 0.130", "Zn -1.637 -2.915 0.130", "Zn 3.343 0.039 0.130", "Zn 1.637 -2.915 0.130", "Zn -3.343 0.039 0.130", "Zn -1.705 2.875 0.130", "Zn -1.451 -0.837 -3.049", "Zn 0.000 1.675 -3.049", "Zn 1.450 -0.837 -3.049", "O 3.223 1.861 -0.558", "O 0.000 -3.722 -0.558", "O -3.224 1.861 -0.558", "O 1.649 2.816 2.092", "O -1.614 -2.836 2.092", "O 3.263 0.020 2.092", "O 1.614 -2.836 2.092", "O -3.263 0.020 2.092", "O -1.649 2.816 2.092"], "other_forms": [{"energy_over_it_eV": 0.54, "site": "Zn site, beside 4 O", "point_group": "m", "keeps_the_site's_symmetry": false, "dopant's_move_ang": 0.05, "bonds_ang": ["O 1.931", "O 1.931", "O 1.945", "O 1.946"], "moment_bohr_magnetons": 0.94}, {"energy_over_it_eV": 0.68, "site": "Zn site, beside 4 O", "point_group": "3m", "keeps_the_site's_symmetry": true, "dopant's_move_ang": 0.11, "bonds_ang": ["O 1.874", "O 1.879", "O 1.879", "O 1.879"]}]}, "lattice_strain": {"method": "r²SCAN in VASP 6.6.1 (our patched build): the doped cell's stress, less the undoped cell's and corrected for the plane waves' cutoff and the forces left on its atoms, over the host's stiffness. This is the strain that would free the cell, to first order, averaged over the dopant's orientations. It includes the free carriers' own effect. The bands below are at the undoped lattice, and the gap's further change is the undoped host's under this strain, in r²SCAN.", "known_error": "Against measured lattices, for 17 dopants in Si, Ge, diamond, GaAs, GaSb and two oxides, the median error in the strain over the dopants' density was 0.25 Å³, or 9%, with every sign right, which passed our check. In those oxides, Nb's in SrTiO₃ was 1% too large, and Sn's in In₂O₃ 37% too small. It has no layered host.", "mean_linear_strain_percent": 0.628, "by_axis_percent": {"across c": -0.071, "along c": 2.028}, "linear_strain_over_the_dopants'_density_ang3": 5.34, "gap's_further_change_eV": -0.054}, "bands": {"method": "Each method is a self-consistent run in VASP 6.6.1 (our patched build) on the structure above, with a Gaussian smearing of 0.08 eV and no spin–orbit coupling. Our own script unfolds its orbitals by projecting them on the host's Bloch states. A doped cell's band edge is where most of the weight of the host's edge state has gone, so the dopant's own states may lie in the gap beyond it. Where the dopant splits degenerate states, an edge or valley is the mean of those that fold onto one k-point of the cell. Changes are from the same cell with no dopant, and an edge's own shift is against the mean potential at the cores of the host's atoms beyond the dopant's neighbours. A share on an atom is that of the weight within all the atoms' spheres. Carriers count as free where over half of their orbital (or 35%, if that gives a whole number of them) lies on the host's few states nearest the edge, or nearly all on its nearest dozen, and the edge itself holds some. Two filled orbitals that share one such state evenly count as one. The plane waves reach 430 eV, with the PAW files O_GW, Ta_pv and Zn_GW. Levels are from the doped cell's valence edge, and their ranges are over the k-points that were run. The dopant's own are the states with over a quarter of their weight on it, within the energies that were looked at. For these levels, an edge that isn't well defined is taken as the undoped cell's, aligned by the potential at the cores, or, in a cell with no free carriers or partly filled band, as its lowest empty level, if that is higher.", "known_error": "Which of a dopant's carriers are bound, and its own levels, weren't checked against measurements, and one dopant in a cell can't be a mixture of charge states. Mo on 6.25% of In₂O₃'s In sites has no free electrons here in HSE06, though measured Mo-doped films have 2 to 5×10²⁰ cm⁻³. In our tests on F in ZnO and Al in Si, a cutoff of 620 eV with finer grids moved the meta-GGAs' change of gap, Fermi level and mass by at most 1%. For Al in 54 atoms of Si, a finer k-mesh moved HSE06's by 3%, 1% and under 1%. The array's shape matters. For 147 dopants in two shapes of cell, scaled to one concentration, r²SCAN's change of gap differed by a median of 0.012 eV (28% of it), and for one in ten by over 0.04 eV, or more than its own size.", "HSE06, a screened hybrid": {"k_mesh": "2×2×2, shifted off Γ", "spin": "It was run without spin.", "outcome": "The dopant mixes so strongly with the host's conduction band that its electrons are neither clearly free nor clearly bound, so they are given no number, Fermi level or mass.", "undoped_gap_eV": 2.514, "conduction_edge": {"note": "It isn't well defined, since the dopant spreads its weight over levels that lie well apart.", "split_between": [{"shift_eV": -1.05, "weight_percent": 43}, {"shift_eV": 0.67, "weight_percent": 50}]}, "valence_edge": {"shift_eV": -0.039, "weight_kept_percent": 77, "on_the_dopant_percent": 0.1}, "conduction_band_at_the_level_that_one_electron_for_each_dopant_would_reach": {"slope_over_the_undoped_band's": 0.84, "with_only_the_seven_nearest_put_down_to_the_array": 0.83, "with_the_array's_own_slowing": 0.59, "weight_kept_percent": 67, "on_the_dopant_percent": 2.3, "mostly_in_its_shell": "d", "on_the_replaced_atom_when_undoped_percent": 1.3}, "impurity_bands_in_the_gap": [{"range_at_its_few_k_points_eV": [1.5, 2.02], "on_the_dopant_percent": 3, "on_its_neighbours_percent": 2, "can_hold_electrons": 2}], "dopant's_own_levels": [{"shell": "d", "lies": "in the conduction band", "mean_eV": 4.97, "range_eV": [4.89, 5.03], "filled_percent": 0, "on_the_dopant_percent": 46}, {"shell": "d", "lies": "in the conduction band", "mean_eV": 5.56, "range_eV": [5.43, 5.78], "filled_percent": 0, "on_the_dopant_percent": 35}], "energies_looked_at_eV": [-1.1, 6.1], "notes": ["Its k-mesh is too coarse to give a wide band's mean level or filling, and may part one such band into several entries."]}, "r²SCAN, a meta-GGA": {"k_mesh": "4×4×4, shifted off Γ", "spin": "It was run without spin.", "outcome": "The dopant mixes so strongly with the host's conduction band that its electrons are neither clearly free nor clearly bound, so they are given no number, Fermi level or mass.", "undoped_gap_eV": 1.232, "conduction_edge": {"note": "It isn't well defined, since the dopant spreads its weight over levels that lie well apart.", "split_between": [{"shift_eV": -0.508, "weight_percent": 56}, {"shift_eV": 0.91, "weight_percent": 37}]}, "valence_edge": {"shift_eV": -0.033, "weight_kept_percent": 77, "on_the_dopant_percent": 0.1}, "conduction_band_at_the_level_that_one_electron_for_each_dopant_would_reach": {"slope_over_the_undoped_band's": 0.81, "with_only_the_seven_nearest_put_down_to_the_array": 0.8, "with_the_array's_own_slowing": 0.55, "weight_kept_percent": 63, "on_the_dopant_percent": 2.5, "mostly_in_its_shell": "d", "on_the_replaced_atom_when_undoped_percent": 1.2}, "dopant's_own_levels": [{"shell": "d", "lies": "in the conduction band", "mean_eV": 4.0, "range_eV": [3.69, 4.59], "filled_percent": 0, "on_the_dopant_percent": 44}], "energies_looked_at_eV": [-1.2, 4.8]}, "TASK, a meta-GGA made for band gaps": {"k_mesh": "4×4×4, shifted off Γ", "spin": "It was run without spin.", "outcome": "The dopant mixes so strongly with the host's conduction band that its electrons are neither clearly free nor clearly bound, so they are given no number, Fermi level or mass.", "undoped_gap_eV": 2.069, "conduction_edge": {"note": "It isn't well defined, since the dopant spreads its weight over levels that lie well apart.", "split_between": [{"shift_eV": -0.976, "weight_percent": 38}, {"shift_eV": 0.688, "weight_percent": 55}]}, "valence_edge": {"shift_eV": -0.027, "weight_kept_percent": 77, "on_the_dopant_percent": 0.1}, "conduction_band_at_the_level_that_one_electron_for_each_dopant_would_reach": {"slope_over_the_undoped_band's": 0.79, "with_only_the_seven_nearest_put_down_to_the_array": 0.79, "with_the_array's_own_slowing": 0.56, "weight_kept_percent": 65, "on_the_dopant_percent": 3.3, "mostly_in_its_shell": "d", "on_the_replaced_atom_when_undoped_percent": 1.2}, "impurity_bands_in_the_gap": [{"mean_eV": 1.5, "range_eV": [1.12, 1.6], "filled_percent": 100, "on_the_dopant_percent": 3, "on_its_neighbours_percent": 2, "can_hold_electrons": 2}], "dopant's_own_levels": [{"shell": "d", "lies": "in the conduction band", "mean_eV": 4.44, "range_eV": [4.0, 5.2], "filled_percent": 0, "on_the_dopant_percent": 50}], "energies_looked_at_eV": [-1.1, 5.6]}, "LAK, a meta-GGA made for gaps and bonding": {"k_mesh": "4×4×4, shifted off Γ", "spin": "It was run without spin.", "outcome": "The dopant mixes so strongly with the host's conduction band that its electrons are neither clearly free nor clearly bound, so they are given no number, Fermi level or mass.", "undoped_gap_eV": 1.465, "conduction_edge": {"note": "It isn't well defined, since the dopant spreads its weight over levels that lie well apart.", "split_between": [{"shift_eV": -0.607, "weight_percent": 51}, {"shift_eV": 0.831, "weight_percent": 43}]}, "valence_edge": {"shift_eV": -0.035, "weight_kept_percent": 77, "on_the_dopant_percent": 0.1}, "conduction_band_at_the_level_that_one_electron_for_each_dopant_would_reach": {"slope_over_the_undoped_band's": 0.82, "with_only_the_seven_nearest_put_down_to_the_array": 0.81, "with_the_array's_own_slowing": 0.57, "weight_kept_percent": 65, "on_the_dopant_percent": 2.5, "mostly_in_its_shell": "d", "on_the_replaced_atom_when_undoped_percent": 1.2}, "impurity_bands_in_the_gap": [{"mean_eV": 1.37, "range_eV": [0.89, 1.49], "filled_percent": 100, "on_the_dopant_percent": 3, "on_its_neighbours_percent": 2, "can_hold_electrons": 2}], "dopant's_own_levels": [{"shell": "d", "lies": "in the conduction band", "mean_eV": 4.19, "range_eV": [3.89, 4.8], "filled_percent": 0, "on_the_dopant_percent": 45}], "energies_looked_at_eV": [-1.2, 5.0]}}, "repeat_in_a_second_code": {"method": "This case was drawn to be run in PBEsol in both VASP and Quantum ESPRESSO 7.5 (PseudoDojo's norm-conserving potentials, at 90 Ry), on the same structure and k-points. That tests the programs and potentials, and not the functional or our unfolding, since both take VASP's weights. Nor are these strains predictions, as the atoms aren't at rest in PBEsol.", "linear_strain_over_the_dopants'_density_ang3": {"VASP": 5.02, "Quantum ESPRESSO": 4.74, "difference_percent": -6}}, "run_times": ["PBEsol bands of the doped cell in Quantum ESPRESSO (72 atoms): 1,401 s on 32 vCPUs (Intel Xeon).", "PBEsol bands of the undoped cell in Quantum ESPRESSO (72 atoms): 1,596 s on 32 vCPUs (AMD EPYC)."]}